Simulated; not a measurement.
{"formula": "Ca3Bi2Te6", "space_group": "R-3m", "property": "Bader charges", "method": {"name": "r²SCAN+rVV10, with Bader's analysis of the density", "program": "our DFT code", "known_error": "In our tests on over 100 crystals, our DFT code's and VASP's mean charges of an element differed by 0.01 e in the median, and by about 0.3 e at most, in perchlorates, where our DFT code's match a calculation with all the electrons."}, "notes": ["Sites are numbered by element in the order of the structure's list, and are given only where an element's atoms differ by 0.05 e or more.", "A Bader charge is not an oxidation state: in a salt it's usually smaller, and in an alloy it also counts how the atoms share the space.", "Our own script averages the atoms' charges, and gives any maximum of the density on a bond between two like atoms of a non-metal or metalloid to those atoms.", "The values leave out spin–orbit coupling.", "The remaining notes are on the crystal's structure and ground state.", "The ground state's two gaps alone don't show whether spin–orbit coupling has inverted the bands.", "Without spin–orbit coupling, the gap in r²SCAN+rVV10 of a compound of Pb, Bi or Po can be far wider than the real one, as it is in PbTe and Bi₂Te₃.", "With spin–orbit coupling a gap in r²SCAN+rVV10 is usually too narrow, unless the bands are inverted, so it needn't be nearer the real one than the gap without."], "structure": {"cell": {"a": 4.446, "c": 64.549}, "sites": [["Ca", "3a", 0, 0, 0], ["Ca", "6c", 0, 0, 0.2762], ["Bi", "6c", 0, 0, 0.4509], ["Te", "6c", 0, 0, 0.0858], ["Te", "6c", 0, 0, 0.1899], ["Te", "6c", 0, 0, 0.3619]], "relaxed_in": "r²SCAN+rVV10", "starting_structure": "a calculated one, made by putting other elements into a structure from the Materials Project or the Crystallography Open Database and relaxing it with the learned potential PET-OMat"}, "values": {"mean_charges_e": {"Ca": 1.47, "Bi": 0.83, "Te": -1.01}, "charges_of_unlike_sites_e": {"Te1": -1.1, "Te2": -0.46, "Te3": -1.47}, "mean_basin_volumes_Å3": {"Ca": 14.7, "Bi": 27.3, "Te": 45.0}}, "ground_state": {"method": "r²SCAN+rVV10", "program": "our DFT code", "energy_above_hull_meV_per_atom": 15, "magnetic_order": "none"}, "run_times": {"this_property": ["Our DFT code, r²SCAN+rVV10 single point with Bader charges (11 atoms, 169 k-points): 29 s on 4 vCPUs (AMD EPYC)."]}}